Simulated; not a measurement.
{"formula": "Ta2CS2", "space_group": "R-3m", "property": "Seebeck coefficient against doping and temperature", "of": {"carriers": "electrons"}, "method": {"name": "Boltzmann equation at a constant relaxation time, on HSE06's bands with spin–orbit coupling, as our own script fitted them to its levels and r²SCAN's", "program": "The DFT code and BoltzTraP2 26.3.1", "known_error": "In our tests on five undoped semimetals at 300 K, it had the wrong sign in two, and missed the measured coefficients by 8 to 79 μV/K, while it gave another, Fe₂VAl, a false gap of about 1 eV. In later tests with the DFT code on ScAs and WSi₂, whose bands overlap by over 1 eV, it had the right signs, and missed their small coefficients by up to 7 μV/K. Our only test on a doped crystal whose bands overlap by over 0.1 eV in r²SCAN was Cu₃SbSe₄, which is really a semiconductor, and there it missed measured coefficients by up to 370 μV/K."}, "notes": ["Each mass is that of one parabolic band with as many electrons and the same conductivity or Seebeck coefficient. Those are of the electrons alone, and count the undoped crystal's own among them.", "The values without an axis are for grains of all orientations side by side.", "While one sign of carrier conducts, the coefficient depends on how the relaxation time changes with energy, and not on its length. The second set of values has scattering in proportion to the density of states, which in doped crystals missed measurements by more, nearly always falling short, and sometimes had the wrong sign. Among undoped semimetals it had the measured sign in CoSi, NbP, NbAs, TaAs and ScAs, but on r²SCAN's bands not in Fe₂VAl.", "Doping only moves the Fermi level in the static crystal's bands, which is crude at 10²¹ per cm³. Phonon drag and polarons are left out, and whether the crystal can be so doped or so heated isn't calculated."], "caution": "Some of these results are doubtful; see the notes after them.", "structure": {"cell": {"a": 3.276, "c": 25.737}, "sites": [["Ta", "6c", 0, 0, 0.3792], ["C", "3a", 0, 0, 0], ["S", "6c", 0, 0, 0.2251]], "relaxed_in": "r²SCAN+rVV10", "starting_structure": "a calculated one from the Materials Project"}, "values": {"seebeck_coefficient_microvolt_per_K": null}, "ground_state": {"method": "r²SCAN+rVV10", "program": "dft", "energy_above_hull_meV_per_atom": 15, "magnetic_order": "none"}, "notes_on_the_results": {"notes": ["The interpolation misses further points by about 15 meV, which is more than our check allows. So the figures are only a guide, and aren't counted as this crystal's values.", "The bands are r²SCAN's, corrected by a fit to HSE06's own levels at 82 k-points. Near the edges the fit misses a point that is left out of it by about 14 meV, on average.", "The bands have an overlap of 1.49 eV, against an overlap of 1.23 eV in r²SCAN with spin–orbit coupling. A narrow gap or an overlap can change much with the method, and these results with it.", "Within 0.3 eV of their bottom, the conduction bands have minima at the zone-boundary point k = (0, 0, 1.5) (one valley) and at a point near k = (0.13, 0.13, 1.5) (6 valleys, 0.20 eV higher). Here k is in the reciprocal axes of the conventional cell. Valleys with a barrier of under 15 meV between them count as one.", "BoltzTraP2 interpolated the bands from 634 k-points that symmetry leaves distinct, and misses further points in and around the overlap by about 15 meV.", "If the real crystal has a gap, even HSE06 may leave it too narrow or closed, since the structure was relaxed without one, which can move the bonds that set it.", "The undoped crystal's own electrons and holes change the coefficient by 10 μV/K or more up to 10²¹ per cm³ at 300 K, up to 10²¹ at 600 K and up to 10²¹ at 900 K, and the second set's often at heavier doping and lower temperature too. Those values hang on the overlap, and on giving electrons and holes the same relaxation time.", "The undoped values hang on the overlap, and the coefficient above all on the assumption that electrons and holes have the same relaxation time.", "The highest power factor is sought among the dopings of 10¹⁷ to 10²¹ per cm³ that give the coefficient the carriers' own sign, and leave the Fermi level within 0.5 eV of the overlap. At 300, 600 and 900 K it is still rising at one of those limits. At 300, 600 and 900 K its coefficient is under 100 μV/K in size, so the carriers' own conduction of heat would leave a poor thermoelectric.", "The remaining notes are on the crystal's structure and ground state.", "The crystal lies 15 meV per atom above another structure of this formula, one from our own calculations in space group P3m1."]}, "run_times": {"this_property": ["r²SCAN single point, 2 runs (5 atoms): 4 s (121 k-points) and 10 s (1,250 k-points) on 4 vCPUs (AMD EPYC).", "r²SCAN single point with band energies (5 atoms, 675 k-points, bands at 276 k-points): 12 s on 4 vCPUs (AMD EPYC).", "r²SCAN+SOC single point with band energies, 10 runs (5 atoms, 784 k-points): from 7 s (bands at 52 k-points) to 12 s (bands at 144 k-points) on 16 vCPUs (AMD EPYC), summing to 92 s.", "Gaussian-process model of a hybrid's correction to the bands, 4 runs: 1 s each on 4 vCPUs (Intel Xeon), summing to 4 s.", "HSE06+SOC single point with band energies, 3 runs (5 atoms, 100 k-points, light settings): from 44 s (bands at 20 k-points) to 58 s (bands at 28 k-points) on 16 vCPUs (AMD EPYC), summing to 2.6 min.", "BoltzTraP2, band interpolation and Boltzmann transport (5 atoms, 8 bands, 634 irreducible k-points): 42 s on 4 vCPUs (Intel Xeon).", "BoltzTraP2, band interpolation and search for valleys (5 atoms, 8 bands, 634 irreducible k-points): 36 s on 4 vCPUs (Intel Xeon).", "Together these used 73 vCPU-minutes."]}}